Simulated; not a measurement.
{"formula": "KCeBr3", "space_group": "C2/m", "property": "refractive index and optical absorption", "method": {"name": "r²SCAN+U by independent particles, moved to HSE06's gap, without excitons, local fields, phonons or spin–orbit coupling", "program": "dft", "known_error": "We have no test on magnets, and in our tests on 54 other crystals with direct gaps over 1.2 eV, it missed the refractive index measured below the gap by 3% on average."}, "notes": ["In a magnet one shift for all transitions is crude, and those within an ion's own shell, which colour many such crystals, are missing. r²SCAN+U misplaces the f levels of Ce, so the transitions from or to them are unreliable.", "Spin–orbit coupling, which is left out, splits a partly filled f shell, and may change the gap and this spectrum markedly.", "The onsets share the error of HSE06's gap. We have no test on such magnets, and in our tests on 44 magnetic insulators of 3d metals HSE06 missed the measured gap by 0.7 eV on average.", "Coordinates of k are in the reciprocal axes of the conventional cell.", "The remaining notes are on the crystal's structure and ground state.", "In our tests on UO₂, CeO₂ and CeF₃, the gap in r²SCAN+U was about 1 to 3 eV too narrow (against the measured gaps in Chen and Kaltsoyannis, J. Phys. Chem. C 126, 11426, 2022; Lukens et al., Chemical Science, 2023; and Itoh et al., Journal of Luminescence, 2009).", "r²SCAN+U can choose the wrong magnetic order, or give one to a crystal that really has none."], "caution": "Some of these results are doubtful; see the notes after them.", "values": {"refractive_index_at_long_wavelengths": 2.12, "electronic_permittivity": 4.56, "refractive_index_at_589_nm": 2.08, "refractive_index_at_589_nm_by_polarisation": {"along b": 1.48, "nearly perpendicular to the bc plane": 1.9, "at 3° from c": 2.86}, "birefringence_at_long_wavelengths": 0.617, "birefringence_at_589_nm": 1.38, "abbe_number": null, "onset_of_direct_absorption_at_1_per_μm_eV": 1.33, "onset_above_band_gap_eV": 0.32, "onset_of_direct_absorption_at_10_per_μm_eV": 1.41, "direct_absorption_at_589_nm_per_μm": 6.6, "efficiency_of_an_ideal_solar_cell_0.5_μm_thick_by_direct_absorption_percent": 23.1}, "structure": {"cell": {"a": 15.531, "b": 4.131, "c": 11.614, "beta": 107.06}, "sites": [["K", "4i", 0.0532, 0, 0.3701], ["Ce", "4i", 0.2607, 0, 0.1394], ["Br", "4i", 0.1049, 0, 0.9029], ["Br", "4i", 0.3487, 0, 0.7716], ["Br", "4i", 0.3862, 0, 0.3906]], "relaxed_in": "r²SCAN+U (U = 1 eV on Ce)", "starting_structure": "a calculated one from the Alexandria database"}, "ground_state": {"method": "r²SCAN+U", "program": "dft", "energy_above_hull_meV_per_atom": 31, "magnetic_order": "ferromagnetic", "kind_of_order_is_decided_in_this_method": false}, "notes_on_the_results": {"notes": ["Every transition is moved up by 0.53 eV, which makes the least direct gap 1.21 eV, as in HSE06. The band gap in HSE06 is 1.00 eV, and without a phonon or the flip of a spin nothing is absorbed between the two.", "The transition across r²SCAN+U's least direct gap, at the zone-boundary point k = (1, 0, 0), is forbidden or nearly so: its Kane energy 2|p|²/m is under 0.01 eV. No transition at that point up to 3.0 eV higher has a mean Kane energy of 1 eV.", "Some polarisation reaches 1 per μm at 1.31 eV, and at 1.40 eV all of them do, a spread of 0.09 eV. The first polarisation lies along b and the last perpendicular to the bc plane, 90° apart.", "Up to 8 eV, the mean ε₂, smoothed by 0.1 eV, has peaks of 6.1 at 1.5 eV, 1.5 at 2.2 eV, 1.3 at 2.6 eV and 2.9 at 3.5 eV.", "Light of 589 nm lies above the direct gap, so the index there is the real part of a complex one, which we haven't tested and which can change fast with the wavelength. The mean index rises by 0.3028 from 656 to 486 nm, for an Abbe number of 3.6, which doesn't count, since the crystal absorbs at or near those wavelengths.", "The mean indices, the absorption, its onsets and the efficiency are from n and k averaged over the three principal polarisations, whose permittivities are the eigenvalues of the complex tensor. The electronic permittivity is the mean of those eigenvalues in the static limit, and so needn't be the mean index squared. At 589 nm the three polarisations have indices of 1.48, 1.91 and 2.86, and coefficients 4πk/λ of 15, 0.48 and 4.5 per μm. The onsets that are given for single polarisations are for linear ones, which needn't be these. Where the polarisations differ much, a real film or powder can be far from their mean, depending on its grains' size and orientation.", "Sunlight (AM1.5G) offers 48.0 mA/cm² above the band gap of 1.00 eV, of which a film 500 nm thick on a mirror, with no reflection at its front, absorbs 35.5 by direct transitions. With only the radiative loss of a perfect absorber with that gap, a film's efficiency would be 23.1%.", "The remaining notes are on the crystal's structure and ground state.", "The lowest calculated mixture of competing phases rests on the fitted energy of Ce, with which that metal's compounds are usually off by 0.1 eV for each of its atoms, and seldom by over 0.3. Alloys and other metal-rich compounds of Ce are left out in r²SCAN+U, and one of them might lower the mixture.", "The magnetic order is undecided, since the lowest states are too close to rank with confidence.", "The gap depends on the order: in r²SCAN+U and on the same k-points, another state, with opposed spins and no net moment, has a gap that is 0.09 eV wider."]}, "run_times": {"this_property": ["HSE06 single point with band energies, with its SCF unconverged (10 atoms, 25 k-points, bands at 6 k-points, spin-polarised): 39 s on 16 vCPUs (Intel Xeon).", "HSE06 single point with band energies, 2 runs (10 atoms, 25 k-points, bands at 6 k-points, spin-polarised): 7.8 to 14 min each on 16 vCPUs (Intel Xeon).", "PBEsol+U single point, 2 runs (10 atoms, 10 k-points, spin-polarised): 37 to 38 s each on 4 vCPUs (Intel Xeon).", "PBEsol+U search for the lowest filling of the orbitals (10 atoms, 10 k-points, spin-polarised, light settings): 3.4 min on 4 vCPUs (Intel Xeon).", "r²SCAN+U single point with independent-particle optics, 2 runs (10 atoms, 120 k-points, spin-polarised): 66 s (1 k-point for the optics, 42 empty bands) and 9.0 min (85 empty bands, k·p interpolation between the k-points) on 16 vCPUs (Intel Xeon).", "Together these used 9.0 vCPU-hours."]}}